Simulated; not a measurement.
{"stack_from_the_bottom_up": "Cu(001) | Rh(001), strained to match atom for atom", "subject": "The electrical resistance and the adhesion of a clean, sharp join of two conductors, as at the floor of a via in a chip's wiring.", "series": ["Sharp joins of Cu and Rh (what changes is their faces or their orientation, and with those the strains of the match)"], "method": {"structure": "Plane-wave PAW r²SCAN in our DFT code, at 0 K, with a smooth cutoff centred on 450 eV and no spin–orbit coupling. The slab has 48 atoms and 27 Å², with vacuum beyond it and a dipole correction. Its crystals share one plane lattice, at which each bulk was relaxed along the normal. Each lead's outer planes keep that bulk's spacing, and the upper ones move as one block. The rest was relaxed with 28 k-points in the plane and 0.2 eV of Gaussian smearing, without spin.", "search": "The learned potentials PET-MAD-XS and PET-MAD proposed forms, in 360 relaxations and short anneals. Those varied each crystal's translation and twin, and the number of each lead's atoms at its face (by whole formula units), which come from or go to its bulk. 2 of 2 independent searches ended within 0.01 J/m² of PET-MAD's lowest. r²SCAN relaxed 1 form, and the lowest that kept both leads' crystals whole is given. The faces, their terminations and orientation, and the repeat were chosen, and not searched. The interfaces were kept sharp, so mixing and reaction weren't tried.", "resistance": "Landauer transmission at zero bias between two semi-infinite perfect crystals, from plane-wave PAW DFT in our DFT code, in r²SCAN, PBEsol and LAK (the meta-GGA of Lebeda, Aschebrock and Kümmel), all on one structure. The junction's potential comes from a slab of 96 atoms, with about 15 Å or more of each crystal, k-points that span 38 Å or more, a Gaussian smearing of 0.1 eV and no search for lower electronic states. Each crystal's potential comes from a bulk run of its own. The plane waves fade out smoothly around 450 eV in r²SCAN, 360 eV in PBEsol and 570 eV in LAK. The conductance per area, G, is averaged over the electrons' energies at 300 K, with the atoms at rest, and is summed over 164 inequivalent k-points in r²SCAN, on a fixed mesh of 18×18. With G₁ and G₂ the perfect crystals' ballistic conductances, the specific resistance is 1/G − (1/G₁ + 1/G₂)/2, a formula that takes the arriving electrons' directions to be randomised. 1 fΩ m² is 10⁻¹⁵ Ω m².", "adhesion": "The work of adhesion parts two materials. A bare lead is left with a perfect, pure face, for which any atoms come from or go to its bulk. Each half keeps the stack's plane lattice, and was shaken and relaxed by r²SCAN, with no search for reconstructions. The energies are single points with 60 k-points and 0.15 eV of smearing, extrapolated to none, each with a search for lower electronic states, which tries other magnetic orders in r²SCAN only. PBEsol and RPBE use r²SCAN's structures, scaled evenly to their own mean volume of the two leads."}, "checks_and_errors": {"resistance": "This method missed its lab check. On sharp joins of 27 pairs of elemental metals, the main method differed from the resistances measured in cold, mostly sputtered multilayers by a factor of 1.8 on average, with 16 too high, and several off by over threefold. A magnet counted by a quarter of the sum of its two spins' resistances. Without the 4 pairs that mix most in those samples the mean factor was 1.6. Where two pairs' measurements differ by over 75%, it ordered them rightly 83% of the time. Through a layer of h-BN it was many orders of magnitude under the one measurement, whose transferred sheet may not have been in clean contact. We found no usable measurement for a conducting liner, a residue or a compound's join. As a second code, SIESTA with TBtrans repeated 88 of our smaller junctions in PBEsol, on the same structures and by the same formula. Of those, 53 had a liner or residue, and 81 were drawn at random. It gave no result on 2 more. It hadn't finished 2 more. Our DFT code's whole resistance differed from SIESTA's by a median 1.9%, and by at most 17%.", "adhesion": "Works of adhesion missed our lab check, on 12 similar pairs, nearly all with Cu. Clean cells at 0 K differed from the measurements, most of which were made hot, by 99% of their size on average (10 too high).", "our_tests_of_these_stacks": "In 12 stacks, longer leads with refined k-points moved the resistance by under 4%, but by 9% through graphene. In eight, denser k-points moved the work by under 1%. Relaxing 4 Å more of each lead moved the work by up to 3%, and the resistance by up to 4% in six joins and by 5, 9 and 21% through three crystalline films. In 12 joins drawn at random, a search of twice the effort from another seed found a form over 0.01 J/m² lower once, by 0.02 J/m². Another orientation can change both values far more.", "limits": "A real join is often rough, mixed or contaminated. A small repeat has no widely spaced misfit dislocations, and fixes the crystals' orientation and strain."}, "layers_in_r²SCAN": {"lower Cu": {"crystal": "fcc", "surface_cells": 4, "principal_strains_in_the_plane_percent": [3.1, 3.1], "strain_along_the_normal_percent": -4.7}, "upper Rh": {"crystal": "fcc", "surface_cells": 4, "principal_strains_in_the_plane_percent": [-3.0, -3.0], "strain_along_the_normal_percent": 2.7, "least_angle_between_its_closest_rows_and_those_of_the_crystal_below_deg": 0}, "atoms_added_to_the_lower_and_the_upper_lead's_perfect_face": [0, 0]}, "resistance": {"by_method": {"r²SCAN": {"specific_resistance_fOhm_m2": 0.5, "conductance_per_fOhm_m2": 0.862, "perfect_crystal's_ballistic_conductance_per_fOhm_m2": {"lower Cu": 1.09, "upper Rh": 2.5}, "percent_of_channels_reflected": {"lower Cu": 20.8, "upper Rh": 65.5}, "percent_that_must_reflect_for_want_of_a_channel_at_the_same_wavevector_of_this_cell": {"lower Cu": 0.0, "upper Rh": 57.0}, "change_in_the_resistance_on_every_other_k_point_percent": 3.2}, "PBEsol": {"specific_resistance_fOhm_m2": 0.535, "conductance_per_fOhm_m2": 0.836, "perfect_crystal's_ballistic_conductance_per_fOhm_m2": {"lower Cu": 1.09, "upper Rh": 2.46}, "percent_of_channels_reflected": {"lower Cu": 23.5, "upper Rh": 66.0}, "percent_that_must_reflect_for_want_of_a_channel_at_the_same_wavevector_of_this_cell": {"lower Cu": 0.0, "upper Rh": 56.0}, "change_in_the_resistance_on_every_other_k_point_percent": 5.3}, "LAK": {"specific_resistance_fOhm_m2": 0.491, "conductance_per_fOhm_m2": 0.8655, "perfect_crystal's_ballistic_conductance_per_fOhm_m2": {"lower Cu": 1.08, "upper Rh": 2.48}, "percent_of_channels_reflected": {"lower Cu": 20.0, "upper Rh": 65.0}, "percent_that_must_reflect_for_want_of_a_channel_at_the_same_wavevector_of_this_cell": {"lower Cu": 0.0, "upper Rh": 56.0}, "change_in_the_resistance_on_every_other_k_point_percent": 4.7}}, "range_across_methods_as_percent_of_their_mean": 8.7, "what_it_adds_to_a_via_of_10_by_10_nm_in_r²SCAN_ohm": 5.0, "specific_resistance_if_the_join_scattered_every_electron_at_random_from_r²SCAN's_leads_fOhm_m2": 0.66}, "adhesion": {"lower Cu | upper Rh": {"work_of_adhesion_J_m2": {"r²SCAN": 4.24, "PBEsol": 4.47, "RPBE": 3.27}, "work_functions_of_the_parted_faces_in_r²SCAN_eV": {"lower half": 4.49, "upper half": 5.13}}}, "bonds_and_charges_in_r²SCAN": {"lower Cu | upper Rh": {"spacing_of_the_two_first_layers_A": 1.88, "their_ranges_of_heights_A": [0.0, 0.0], "pairs_of_the_two_materials": {"Cu-Rh": {"shortest_A": 2.63, "within_3.29_A": {"per_nm2": 58.8, "mean_A": 2.63}}}, "atoms_at_the_interface": {"lower Cu": {"Cu": {"atoms": 4, "mean_bader_charge_e": 0.08}}, "upper Rh": {"Rh": {"atoms": 4, "mean_bader_charge_e": -0.1}}}}, "the leads' deeper relaxed planes": {"lower Cu": {"Cu": {"atoms": 12, "mean_bader_charge_e": 0.0}}, "upper Rh": {"Rh": {"atoms": 8, "mean_bader_charge_e": 0.0}}}, "net_bader_charge_e_per_nm2": {"lower Cu": 1.4, "upper Rh": -1.4}}, "structure": {"about": "The relaxed slab. Its first 12 atoms and its next 8 are perfect crystal, which the lower and the upper lead continue.", "cell_A": [[5.2158, 0.0, 0.0], [0.0, 5.2158, 0.0], [0.0, 0.0, 33.0]], "atoms_A": [["Cu", 3.912, 3.912, 9.907], ["Cu", 3.912, 1.304, 9.907], ["Cu", 1.304, 3.912, 9.907], ["Cu", 1.304, 1.304, 9.907], ["Cu", 2.608, 2.608, 8.204], ["Cu", 2.608, 0.0, 8.204], ["Cu", 0.0, 2.608, 8.204], ["Cu", 0.0, 0.0, 8.204], ["Cu", 1.304, 1.304, 6.5], ["Cu", 1.304, 3.912, 6.5], ["Cu", 3.912, 1.304, 6.5], ["Cu", 3.912, 3.912, 6.5], ["Rh", 3.912, 1.304, 24.424], ["Rh", 1.304, 1.304, 24.424], ["Rh", 3.912, 3.912, 24.424], ["Rh", 1.304, 3.912, 24.424], ["Rh", 0.001, 0.0, 26.377], ["Rh", 2.608, 0.0, 26.377], ["Rh", 0.001, 2.608, 26.377], ["Rh", 2.608, 2.608, 26.377], ["Cu", 3.912, 3.912, 16.713], ["Cu", 3.912, 1.304, 16.713], ["Cu", 1.304, 3.912, 16.713], ["Cu", 1.304, 1.304, 16.713], ["Cu", 2.608, 2.608, 15.017], ["Cu", 2.608, 0.0, 15.017], ["Cu", 0.0, 2.608, 15.017], ["Cu", 0.0, 0.0, 15.017], ["Cu", 1.304, 1.304, 13.32], ["Cu", 1.304, 3.912, 13.32], ["Cu", 3.912, 1.304, 13.32], ["Cu", 3.912, 3.912, 13.32], ["Cu", 0.0, 0.0, 11.616], ["Cu", 0.0, 2.608, 11.616], ["Cu", 2.608, 0.0, 11.616], ["Cu", 2.608, 2.608, 11.616], ["Rh", 0.0, 0.0, 18.591], ["Rh", 2.608, 0.0, 18.591], ["Rh", 0.0, 2.608, 18.591], ["Rh", 2.608, 2.608, 18.591], ["Rh", 1.304, 3.912, 20.504], ["Rh", 3.912, 3.912, 20.504], ["Rh", 1.304, 1.304, 20.504], ["Rh", 3.912, 1.304, 20.504], ["Rh", 2.608, 2.608, 22.474], ["Rh", 0.0, 2.608, 22.474], ["Rh", 2.608, 0.0, 22.474], ["Rh", 0.0, 0.0, 22.474]]}, "run_times": ["r²SCAN relaxation of a bulk crystal, in our DFT code, 2 runs (1 atoms): 6 to 7 s each on 8 vCPUs (AMD EPYC).", "r²SCAN relaxation of the bulk crystals on their common plane lattice, in our DFT code (1 atoms): 20 s on 8 vCPUs (AMD EPYC).", "search for the stack's forms with the learned potentials PET-MAD-XS and PET-MAD, 2 runs (48 atoms): 153 to 182 s each on 16 vCPUs (Intel Xeon).", "r²SCAN relaxation of the stack, in our DFT code (48 atoms): 287 s on 8 vCPUs (AMD EPYC).", "r²SCAN single point, in our DFT code (48 atoms): 42 s on one H200.", "r²SCAN relaxation of one of the parted halves, in our DFT code, 2 runs (20 to 28 atoms): 29 to 45 s each on 8 vCPUs (AMD EPYC).", "r²SCAN single point, in our DFT code, 2 runs (20 to 28 atoms): 245 to 255 s each on 8 vCPUs (AMD EPYC).", "PBEsol relaxation of a bulk crystal, in our DFT code, 2 runs (1 atoms): 6 s each on 8 vCPUs (AMD EPYC).", "PBEsol single point, in our DFT code, 2 runs (20 to 28 atoms): 130 to 148 s each on 8 vCPUs (AMD EPYC).", "RPBE relaxation of a bulk crystal, in our DFT code, 2 runs (1 atoms): 6 to 10 s each on 8 vCPUs (AMD EPYC).", "RPBE single point, in our DFT code, 2 runs (20 to 28 atoms): 150 to 174 s each on 8 vCPUs (AMD EPYC).", "PBEsol single point, in our DFT code (48 atoms): 192 s on 16 vCPUs (AMD EPYC).", "RPBE single point, in our DFT code (48 atoms): 215 s on 16 vCPUs (AMD EPYC).", "r²SCAN transmission in our DFT code (96 atoms): 43 s on one H200.", "PBEsol transmission in our DFT code (96 atoms): 39 s on one H200.", "LAK transmission in our DFT code (96 atoms): 53 s on one H200."]}